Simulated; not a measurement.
{"formula": "GdFeO3", "space_group": "Pnma", "property": "relaxed structure and ground state", "method": {"name": "BLYP", "program": "dft", "in_general": "The crystal is relaxed with density functional theory in a plane-wave PAW code, using BLYP, a GGA functional, with spin. DFT starts from a learned potential's guess (PET-MAD or PET-OMat) where that lies near the starting structure, and from the starting structure too where the guess goes far. A few collinear magnetic orders are tried wherever a moment survives, and the relaxation keeps the starting symmetry unless such an order lowers it. All this is at 0 K, for perfectly ordered crystals, without zero-point energy, spin–orbit coupling, a Hubbard U or long-range dispersion forces."}, "values": {"volume_Å3_per_atom": 12.1, "density_g_per_cm3": 7.17, "formation_energy_eV_per_atom": -2.491, "band_gap_eV": 0.57, "least_direct_gap_eV": 0.57, "magnetic_order": "antiferromagnetic", "net_spin_moment_μB_per_formula_unit": 0.0, "largest_atomic_spin_moment_μB": 6.79}, "structure": {"cell": {"a": 5.742, "b": 7.782, "c": 5.413}, "sites": [["Gd", "4c", 0.0684, 0.25, 0.4823], ["Fe", "4a", 0, 0, 0], ["O", "4c", 0.4624, 0.25, 0.6081], ["O", "8d", 0.1952, 0.5557, 0.697]], "relaxed_in": "BLYP", "starting_structure": "a measured one from the Crystallography Open Database", "before_relaxation": {"space_group": "Pnma", "cell": {"a": 5.609, "b": 7.669, "c": 5.349}, "sites": [["Gd", "4c", 0.0629, 0.25, 0.4846], ["Fe", "4a", 0, 0, 0], ["O", "4c", 0.4569, 0.25, 0.6116], ["O", "8d", 0.1979, 0.5521, 0.696]]}}, "measured": ["Measured at an unlisted temperature: a = 5.609 Å, b = 7.669 Å and c = 5.349 Å (Blasco et al., Journal of Solid State Chemistry 179, 898, 2006; COD 1528359). The relaxed volume is 5.1% larger. In the measured cell, the relaxed fractional coordinates put every atom within 0.04 Å of its measured place."], "notes_on_the_results": {"notes": ["Relaxed GdFeO₃: space group Pnma, 20 atoms in the primitive cell, 12.10 Å³ per atom, 7.17 g/cm³", "Neighbours: Gd has 8 O at 2.30 to 2.75 Å [1 more O at 3.25 Å]. Fe has 6 O (2 at 2.03, 2 at 2.04 and 2 at 2.09 Å) [FeO₆ octahedron]. O1 has 2 Fe at 2.04 Å (144° apart) and 2 Gd at 2.30 and 2.36 Å. O2 has 2 Fe at 2.03 and 2.09 Å (146° apart) and 3 Gd (1 at 2.35, 1 at 2.55 and 1 at 2.75 Å). The shortest Gd–Fe distance is 3.15 Å, Gd–Gd 3.82 Å and Fe–Fe 3.89 Å.", "Formation energy: −2.491 eV per atom, from hcp Gd (space group P6_3/mmc, antiferromagnetic in BLYP, unlike the real metal), ferromagnetic bcc Fe (space group Im-3m) and O₂ molecules.", "Magnetism: undecided, since the lowest states are too close to rank with confidence. One has a net moment of 3.5 μB per formula unit, and the results here are for another, which is antiferromagnetic, with no net moment. Fe spins are opposed in all of the Fe–Fe pairs at 3.89 Å and in all at 3.95 Å. Gd spins are opposed in all of the Gd–Gd pairs at 3.82 Å and in all at 3.97 Å. The spins form (011) layers 1.0 to 1.2 Å apart, two up and two down. The pairs of Fe spins that O bridges at over 140° are Fe–O–Fe at 3.89 Å (144°) and 3.95 Å (146°), all opposed. The moments within atomic spheres, whose radii are about 0.4 of each atom's shortest bond and so grow with it, are Gd ±6.79, Fe ±3.54 μB.", "This is the lowest state found from 50 collinear starts. On one structure close to the final one, rougher runs with fewer k-points give the states these energies in meV per Gd or Fe atom, by the share of pairs that are opposed: this order (all of Fe–Fe at 3.89 Å, all at 3.95 Å, all of Gd–Gd at 3.82 Å and half of Fe–Gd at 3.15 Å), −119; all of Fe–Fe at 3.89 Å, all at 3.95 Å, none of Gd–Gd at 3.82 Å and half of Fe–Gd at 3.15 Å, −118; none of Fe–Fe at 3.89 Å, all at 3.95 Å, all of Gd–Gd at 3.82 Å and all of Fe–Gd at 3.15 Å, −75; Fe opposed to Gd (none of Fe–Fe at 3.89 Å, none at 3.95 Å, none of Gd–Gd at 3.82 Å and all of Fe–Gd at 3.15 Å), −10.9; parallel, 0. With each relaxed and with the full k-points, this state lies 84 meV per Gd or Fe atom below parallel spins. The list leaves out further states, from −72 up. In the list, the states at −75, −10.9 and 0 are metals.", "Band gap (BLYP): 0.57 eV, direct, at the zone-boundary point k = (0, 0.5, 0.5). Here k is in the reciprocal axes of the conventional cell."]}, "run_times": {"this_calculation": ["BLYP single point, 36 runs (20 atoms, spin-polarised): from 18 s (36 k-points) to 2.6 min (90 k-points, light settings) on 4 vCPUs, summing to 40 min.", "BLYP single point, 24 runs (spin-polarised): from 18 s to 3.1 min (both of those: 20 atoms, 90 k-points, light settings) on 16 vCPUs, summing to 22 min.", "BLYP relaxation, 11 runs (20 atoms, spin-polarised): from 1.9 min (180 k-points, 11 steps) to 24 min (180 k-points, 15 steps) on 16 vCPUs (AMD EPYC), summing to 61 min.", "BLYP single point with band energies, 2 runs (20 atoms, 180 k-points, spin-polarised): 50 s (bands at 33 k-points) and 2.6 min (bands at 167 k-points) on 16 vCPUs.", "Together these used 26 vCPU-hours."]}}